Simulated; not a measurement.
{"material": "amorphous SiO₂/largely crystalline HfO₂ with an oxide layer of 50% In and 50% Sc", "family": "dipole layers between amorphous silica and largely crystalline hafnia", "design": {"dopant": "In", "codopant": "Sc", "share": 50}, "added_cations_1e14_per_cm2": {"In": 3.63, "Sc": 3.63}, "method": "Learned potentials made this structure. NEP89 quenched the two films, and PET-MAD relaxed them, and then, with every mass set to 25 u, melted the middle of the stack at 5000 K, held it at 3200 K for 4.5 ps, cooled it to 1400 K in 9 ps and then to 100 K, and relaxed it. r²SCAN at 500 eV (PAW, Γ point, dipole correction) then relaxed it for up to 12 steps, towards 0.12 eV/Å. Atoms tagged 0 stayed where the potentials put them, and those tagged 2 moved as one body. The undoped stacks' and crystalline oxides' values were calculated beforehand in the DFT code, with the same PAW files. A threshold shift is the vacuum step of a blank, which is the same stack with a layer of HfO₂, less this stack's.", "check_against_measurements": "This method missed its check: for six elements, differences between mean shifts were 0.32 V off, where 0.25 was allowed and predicting no change gives 0.44. That supports a large change's direction, and not its size. The other quantities are unchecked. No measured shift was compared for In. Measured with Sc alone, in other stacks: −0.05 V for a whole film of its oxide, with fixed charge taken out (Adachi et al., ECS Transactions 11(4), 157, 2007).", "limits": "There is no silicon channel, gate metal or fixed charge, and the layer was put at the interface by hand. The potentials have no explicit long-range electrostatics. PET-MAD's energies favour large dipoles more than r²SCAN's do, so it probably exaggerates differences between layers. The slab's free faces can set its gap. The melt's height is fixed by an assumed volume for each oxide, which the added thickness mostly repeats.", "note": "This is one small glass. Its step scatters from glass to glass by 0.6 to 1.2 V, depending on the layer, so only the mean of many is a prediction. A state's shares are as the DFT code divides it among the atoms, and another division would give other shares.", "zero_of_the_shifts": "The blank only adds HfO₂ to HfO₂, which should shift nothing, yet its vacuum step lies 0.26 ± 0.05 V from that of the stack with no layer, for an unknown cause. So the zero of these shifts is unsure by about that much, and those from the blank were mostly more negative than the measured ones. This layer's mean shift is negative from the blank and positive from the stack with no layer, so the calculation doesn't show which way it moves a threshold.", "threshold_shift_of_all_cells_V": {"mean": -0.08, "standard_error": 0.066, "cells": 127, "mean_from_the_stack_with_no_layer": 0.192}, "r2SCAN": {"vacuum_step_hafnia_less_silica_eV": -1.47, "slab_gap_eV": 3.518, "highest_filled_state_shares": {"O": 0.96, "Si": 0.0, "Hf": 0.02, "Sc": 0.01, "In": 0.02}, "lowest_empty_state_shares": {"O": 0.47, "Si": 0.02, "Hf": 0.07, "Sc": 0.2, "In": 0.23}, "threshold_shift_V": -0.175, "largest_force_left_eV_per_angstrom": 0.114, "dopants": {"In": {"effective_coordination_number": 5.31, "oxygen_bond_angstrom": 2.154, "share_of_its_oxygens_on_Si": 0.19, "share_of_its_oxygens_on_Hf": 0.76}, "Sc": {"effective_coordination_number": 4.96, "oxygen_bond_angstrom": 2.074, "share_of_its_oxygens_on_Si": 0.59, "share_of_its_oxygens_on_Hf": 0.41}}, "Si_O_Si_bridges": 42, "oxygens_on_one_Si": 12, "O_O_bonds": 0}, "structure_from_the_learned_potentials": {"cell_angstrom": [10.5, 10.5, 29.0], "elements": "O O O O O O Si Si Si O O O Si O Si Si Si Si O O O O O Si O O O Si O O Si O O O Si O O O Si O O Si O O O O O Si Si O Si O O O O O Si O O Si O Si O Si Si Si O O Si O O O O Hf Hf O Hf Hf O O Hf O O O Hf O O O O O O O Hf O Hf O O O O O Hf Hf O O O Hf Hf Hf O Hf O Hf O O O Hf O Hf O O O O O Hf O O O O O Hf O O Hf O Hf O O O Hf O O Hf Hf O Sc O O In O O O Sc In Sc O Sc In O O O O O O In", "tags": "11001100000011010001100001110101101101101100000100001011100001010101011112222112122221212122212121222122211211112112121221211112221211111111221211111111111111111111", "positions_angstrom": [[8.57, 4.545, 12.144], [3.257, 5.482, 10.785], [2.245, 6.961, 6.003], [9.739, 0.756, 5.217], [0.61, 1.199, 11.088], [6.575, 10.327, 10.515], [4.377, 3.445, 6.785], [8.325, 4.834, 6.565], [2.793, 5.748, 6.932], [3.972, 4.904, 6.153], [1.731, 2.239, 8.855], [9.006, 8.667, 5.545], [9.439, 0.677, 15.544], [4.851, 9.431, 12.298], [6.05, 4.673, 8.793], [6.197, 10.359, 12.115], [5.438, 9.182, 6.621], [8.047, 7.608, 6.342], [8.058, 1.578, 6.988], [1.542, 3.615, 11.214], [3.734, 7.959, 10.415], [2.16, 9.079, 7.754], [0.265, 2.458, 6.793], [9.608, 6.411, 8.576], [4.755, 3.789, 8.345], [7.224, 4.117, 9.832], [1.825, 3.311, 15.358], [0.783, 10.102, 11.294], [3.973, 8.956, 5.946], [3.439, 1.343, 13.833], [6.451, 1.424, 6.865], [5.104, 3.199, 14.386], [2.495, 5.01, 13.302], [10.213, 9.863, 7.424], [8.695, 4.402, 10.542], [9.79, 3.243, 10.031], [1.187, 9.284, 5.346], [5.493, 6.028, 9.509], [2.832, 4.344, 11.84], [9.506, 5.06, 7.678], [9.311, 5.88, 10.065], [1.793, 4.84, 14.766], [5.422, 9.258, 8.264], [1.712, 4.614, 7.404], [3.032, 2.526, 6.671], [6.487, 8.022, 6.215], [5.645, 2.652, 6.153], [3.95, 6.505, 9.744], [9.346, 2.083, 6.127], [3.34, 6.514, 8.244], [2.411, 8.58, 6.218], [6.914, 4.845, 7.412], [7.383, 9.8, 12.994], [8.411, 7.38, 7.951], [0.631, 9.45, 9.853], [8.424, 7.299, 14.386], [0.778, 2.573, 10.24], [0.404, 7.352, 8.347], [8.251, 6.157, 5.628], [1.647, 2.975, 7.426], [6.047, 0.08, 6.062], [3.708, 9.398, 11.148], [5.942, 1.275, 8.398], [4.602, 2.272, 13.16], [10.173, 9.781, 5.803], [5.513, 0.004, 9.298], [8.738, 3.546, 5.644], [4.059, 0.059, 10.048], [0.667, 8.96, 8.368], [4.004, 3.24, 12.002], [2.301, 9.792, 11.874], [5.799, 1.383, 12.541], [5.527, 9.093, 16.202], [2.07, 4.426, 22.251], [9.067, 4.42, 22.257], [0.318, 0.285, 21.959], [0.324, 7.01, 23.352], [7.316, 8.065, 19.649], [5.345, 3.832, 16.884], [7.321, 5.535, 21.972], [2.217, 0.049, 14.699], [7.321, 0.286, 21.966], [5.573, 5.866, 23.783], [0.303, 3.006, 21.768], [3.82, 1.757, 23.352], [9.107, 6.966, 19.928], [2.068, 0.617, 23.769], [3.038, 3.662, 17.85], [5.567, 3.054, 23.736], [5.594, 9.318, 20.045], [2.078, 8.31, 23.715], [3.837, 8.259, 21.764], [0.314, 1.758, 23.351], [4.174, 1.143, 18.727], [3.828, 7.012, 23.351], [8.625, 9.793, 15.669], [9.074, 8.307, 23.729], [9.878, 1.355, 16.979], [2.074, 5.87, 23.775], [2.062, 3.056, 23.718], [5.574, 9.671, 22.247], [0.406, 8.094, 19.625], [9.07, 0.612, 23.777], [3.823, 0.286, 21.957], [5.578, 8.308, 23.727], [7.411, 2.932, 19.636], [5.581, 10.47, 17.724], [5.573, 4.421, 22.26], [1.875, 1.645, 19.583], [3.634, 2.876, 19.594], [2.059, 4.297, 20.056], [5.845, 5.527, 17.748], [5.565, 0.611, 23.775], [9.179, 1.728, 19.736], [2.158, 9.375, 20.135], [7.317, 1.758, 23.359], [8.32, 4.368, 15.551], [9.069, 9.671, 22.25], [0.117, 4.148, 17.796], [9.076, 5.864, 23.781], [3.828, 3.007, 21.771], [7.657, 6.798, 17.77], [3.825, 5.534, 21.967], [2.272, 0.076, 18.43], [7.074, 1.31, 18.488], [5.503, 3.76, 19.969], [2.671, 8.734, 14.984], [9.061, 3.055, 23.735], [7.316, 3.004, 21.774], [2.072, 9.675, 22.244], [7.532, 4.281, 18.18], [0.32, 5.532, 21.966], [3.956, 7.889, 19.646], [3.733, 9.126, 18.038], [8.956, 0.202, 18.512], [5.479, 1.297, 16.259], [0.364, 9.681, 18.274], [0.315, 6.702, 18.023], [2.04, 5.476, 18.141], [3.879, 6.415, 17.986], [0.318, 8.257, 21.766], [7.326, 7.011, 23.358], [9.145, 5.572, 18.491], [7.327, 8.256, 21.769], [10.124, 3.388, 15.93], [10.294, 9.363, 12.274], [9.04, 9.457, 20.126], [6.796, 2.87, 15.625], [5.745, 6.757, 19.583], [9.079, 4.281, 20.132], [7.425, 9.359, 18.057], [9.011, 9.095, 13.661], [3.946, 7.611, 16.063], [3.817, 2.636, 16.157], [2.381, 5.822, 15.94], [8.816, 5.388, 13.906], [7.259, 8.018, 16.002], [0.16, 4.993, 14.62], [0.21, 0.283, 14.608], [2.519, 0.796, 16.5], [5.723, 6.461, 15.987], [2.123, 6.909, 19.702], [8.662, 1.949, 14.915], [0.325, 2.981, 19.66]]}, "structure_after_r2SCAN": {"cell_angstrom": [10.5, 10.5, 29.0], "elements": "O O O O O O Si Si Si O O O Si O Si Si Si Si O O O O O Si O O O Si O O Si O O O Si O O O Si O O Si O O O O O Si Si O Si O O O O O Si O O Si O Si O Si Si Si O O Si O O O O Hf Hf O Hf Hf O O Hf O O O Hf O O O O O O O Hf O Hf O O O O O Hf Hf O O O Hf Hf Hf O Hf O Hf O O O Hf O Hf O O O O O Hf O O O O O Hf O O Hf O Hf O O O Hf O O Hf Hf O Sc O O In O O O Sc In Sc O Sc In O O O O O O In", "tags": "11001100000011010001100001110101101101101100000100001011100001010101011112222112122221212122212121222122211211112112121221211112221211111111221211111111111111111111", "positions_angstrom": [[8.6, 4.442, 12.092], [3.279, 5.448, 10.672], [2.245, 6.961, 6.003], [9.739, 0.756, 5.217], [0.612, 1.206, 11.114], [6.631, 10.22, 10.46], [4.377, 3.445, 6.785], [8.325, 4.834, 6.565], [2.793, 5.748, 6.932], [3.972, 4.904, 6.153], [1.731, 2.239, 8.855], [9.006, 8.667, 5.545], [9.723, 0.621, 15.365], [4.908, 9.439, 12.289], [6.05, 4.673, 8.793], [6.296, 10.309, 12.064], [5.438, 9.182, 6.621], [8.047, 7.608, 6.342], [8.058, 1.578, 6.988], [1.568, 3.596, 11.202], [3.743, 7.958, 10.436], [2.16, 9.079, 7.754], [0.265, 2.458, 6.793], [9.608, 6.411, 8.576], [4.755, 3.789, 8.345], [7.223, 4.095, 9.814], [1.938, 3.244, 15.13], [0.821, 10.115, 11.275], [3.973, 8.956, 5.946], [3.611, 1.373, 13.692], [6.451, 1.424, 6.865], [5.299, 3.214, 14.156], [2.709, 4.972, 13.171], [10.213, 9.863, 7.424], [8.708, 4.364, 10.493], [9.813, 3.226, 9.977], [1.187, 9.284, 5.346], [5.528, 6.054, 9.486], [2.929, 4.288, 11.71], [9.506, 5.06, 7.678], [9.307, 5.865, 10.061], [1.94, 4.785, 14.58], [5.422, 9.258, 8.264], [1.712, 4.614, 7.404], [3.032, 2.526, 6.671], [6.487, 8.022, 6.215], [5.645, 2.652, 6.153], [3.984, 6.523, 9.717], [9.346, 2.083, 6.127], [3.34, 6.514, 8.244], [2.411, 8.58, 6.218], [6.914, 4.845, 7.412], [7.466, 9.756, 12.968], [8.411, 7.38, 7.951], [0.773, 9.515, 9.818], [8.601, 7.27, 14.254], [0.791, 2.564, 10.231], [0.404, 7.352, 8.347], [8.251, 6.157, 5.628], [1.647, 2.975, 7.426], [6.047, 0.08, 6.062], [3.754, 9.402, 11.151], [5.942, 1.275, 8.398], [4.76, 2.277, 12.962], [10.173, 9.781, 5.803], [5.541, -0.006, 9.292], [8.738, 3.546, 5.644], [4.096, 0.07, 10.063], [0.667, 8.96, 8.368], [4.111, 3.185, 11.783], [2.349, 9.836, 11.918], [5.953, 1.364, 12.375], [5.666, 8.958, 15.846], [2.239, 4.193, 21.949], [9.236, 4.187, 21.955], [0.487, 0.052, 21.657], [0.492, 6.777, 23.05], [7.466, 7.847, 19.38], [5.507, 3.618, 16.673], [7.49, 5.302, 21.67], [2.435, -0.116, 14.36], [7.49, 0.053, 21.664], [5.741, 5.633, 23.481], [0.471, 2.773, 21.466], [3.988, 1.524, 23.05], [9.265, 6.741, 19.683], [2.237, 0.384, 23.467], [3.19, 3.471, 17.563], [5.736, 2.821, 23.434], [5.748, 9.098, 19.778], [2.247, 8.077, 23.413], [4.006, 8.026, 21.461], [0.483, 1.525, 23.049], [4.35, 0.938, 18.401], [3.997, 6.779, 23.049], [8.859, 9.79, 15.667], [9.243, 8.074, 23.427], [10.224, 1.288, 16.767], [2.243, 5.637, 23.473], [2.23, 2.823, 23.416], [5.742, 9.438, 21.945], [0.56, 7.895, 19.33], [9.239, 0.379, 23.475], [3.992, 0.053, 21.655], [5.747, 8.075, 23.425], [7.583, 2.692, 19.325], [5.742, 10.33, 17.353], [5.742, 4.188, 21.958], [2.06, 1.42, 19.275], [3.805, 2.66, 19.284], [2.226, 4.062, 19.776], [5.989, 5.318, 17.52], [5.734, 0.378, 23.472], [9.333, 1.47, 19.396], [2.332, 9.164, 19.819], [7.486, 1.525, 23.057], [8.51, 4.277, 15.368], [9.238, 9.438, 21.948], [0.303, 3.988, 17.555], [9.245, 5.631, 23.479], [3.996, 2.774, 21.468], [7.808, 6.586, 17.535], [3.994, 5.301, 21.665], [2.432, -0.131, 18.099], [7.268, 1.12, 18.085], [5.676, 3.534, 19.673], [2.856, 8.574, 14.677], [9.23, 2.822, 23.432], [7.484, 2.772, 21.472], [2.24, 9.442, 21.941], [7.701, 4.068, 17.917], [0.488, 5.299, 21.664], [4.11, 7.689, 19.366], [3.893, 8.902, 17.716], [9.12, -0.04, 18.135], [5.657, 1.152, 15.892], [0.54, 9.466, 17.954], [0.46, 6.519, 17.761], [2.193, 5.283, 17.918], [4.045, 6.193, 17.78], [0.486, 8.024, 21.464], [7.494, 6.778, 23.056], [9.301, 5.371, 18.24], [7.496, 8.023, 21.466], [10.334, 3.292, 15.69], [10.317, 9.256, 12.125], [9.2, 9.246, 19.785], [6.985, 2.758, 15.389], [5.908, 6.542, 19.344], [9.247, 4.028, 19.841], [7.522, 9.127, 17.773], [9.137, 9.085, 13.604], [4.089, 7.459, 15.828], [3.965, 2.48, 15.856], [2.532, 5.738, 15.761], [8.963, 5.353, 13.779], [7.378, 7.854, 15.833], [0.323, 4.976, 14.412], [0.409, 0.115, 14.372], [2.717, 0.61, 16.183], [5.858, 6.294, 15.781], [2.268, 6.699, 19.458], [8.906, 1.856, 14.719], [0.483, 2.72, 19.349]]}, "run_times": ["melt and quench of 2 cells with the learned potential PET-MAD, 64 runs (164 atoms): 2,557 to 7,213 s each on 4 vCPUs (AMD EPYC, Intel Xeon).", "r²SCAN relaxation, 128 runs (164 atoms): 101 to 719 s each on 16 vCPUs (AMD EPYC, Intel Xeon).", "HSE06 single point, 4 runs (164 atoms): 594 to 761 s each on 16 vCPUs (AMD EPYC, Intel Xeon)."]}